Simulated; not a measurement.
{"formula": "Ti4PN2", "space_group": "Cmcm", "property": "electric field gradients and quadrupole couplings", "method": {"name": "r²SCAN", "program": "dft", "known_error": "In our tests on 74 crystals, 83 quadrupole couplings of various elements lay typically 10% from the measured ones, and within 25% four times in five, though small ones can be far off."}, "notes": ["The gradients are for atoms at rest. Vzz is the tensor's principal value of largest size. A coupling is the size of eQVzz/h, for the isotope's tabulated quadrupole moment Q (Stone, IAEA, INDC(NDS)-0833, 2021). A site's number counts its element's sites in the structure's order."], "caution": "Some of these results are doubtful; see the notes after them.", "structure": {"cell": {"a": 3.172, "b": 9.975, "c": 10.451}, "sites": [["Ti", "4a", 0, 0, 0], ["Ti", "4c", 0, 0.424, 0.25], ["Ti", "8f", 0, 0.2679, 0.609], ["P", "4c", 0, 0.1073, 0.25], ["N", "8f", 0, 0.3638, 0.0626]], "relaxed_in": "r²SCAN", "starting_structure": "a calculated one from the Alexandria database"}, "values": {"sites": {"Ti1": {"Vzz_1e21_V_per_m2": 3.52, "asymmetry": 0.08, "isotope": "49Ti", "quadrupole_coupling_size_MHz": 21.0, "highest_NQR_line_MHz": 4.5}, "Ti2": {"Vzz_1e21_V_per_m2": 4.32, "asymmetry": 0.81, "isotope": "49Ti", "quadrupole_coupling_size_MHz": 25.8, "highest_NQR_line_MHz": 5.14}, "Ti3": {"Vzz_1e21_V_per_m2": -4.37, "asymmetry": 0.34, "isotope": "49Ti", "quadrupole_coupling_size_MHz": 26.1, "highest_NQR_line_MHz": 5.52}, "P": {"Vzz_1e21_V_per_m2": -2.58, "asymmetry": 0.86}, "N": {"Vzz_1e21_V_per_m2": -1.4, "asymmetry": 0.61, "Vzz_axis": "towards a neighbouring Ti", "isotope": "14N", "quadrupole_coupling_size_MHz": 0.694, "highest_NQR_line_MHz": 0.627}}}, "ground_state": {"method": "r²SCAN", "program": "dft", "energy_above_hull_meV_per_atom": 61, "magnetic_order": "none"}, "notes_on_the_results": {"notes": ["By Löwdin's projections, N's p orbital along the axis of Vzz holds 1.44 electrons, and the two across it 1.41 each on average. These counts move charge from anions to cations, so they compare only between sites with like neighbours, and to about 0.03 electron. So small an imbalance says little about the gradient.", "At Ti1, Ti2, Ti3 and P, a coarser mesh of k-points may change the gradient by up to a quarter, or by 0.04 × 10²¹ V/m² where it is small.", "Where the asymmetry is near 1, Vzz's sign and axis say little."]}, "run_times": {"this_property": ["r²SCAN single point with electric field gradients, 2 runs (14 atoms): 6 s (576 k-points) and 20 s (1,176 k-points) on 16 vCPUs (AMD EPYC).", "r²SCAN single point (14 atoms, 576 k-points): 9 s on 16 vCPUs (AMD EPYC).", "Together these used 9.3 vCPU-minutes."]}}